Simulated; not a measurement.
{"formula": "Mg2Al2Te2S3", "space_group": "P-3m1", "property": "band gap", "method": {"name": "HSE06, without phonons or spin–orbit coupling, but for the values that name the coupling", "program": "dft", "known_error": "In our tests on 150 semiconductors to which it gave 1 to 4 eV, HSE06 missed the measured gap by 0.3 eV on average, and was up to about 1 eV too narrow in ionic ones."}, "notes": ["The change that spin–orbit coupling makes to the gap is from HSE06 made self-consistent with it.", "In our tests on 16 gaps under 4 eV, HSE06 with the coupling was 0.2 eV narrower than measured on average, and it can be 1 eV narrower in an ionic crystal."], "structure": {"cell": {"a": 3.939, "c": 16.065}, "sites": [["Mg", "2d", "1/3", "2/3", 0.0915], ["Al", "2d", "1/3", "2/3", 0.6945], ["Te", "2d", "1/3", "2/3", 0.3868], ["S", "1a", 0, 0, 0], ["S", "2d", "1/3", "2/3", 0.8296]], "relaxed_in": "r²SCAN+rVV10", "starting_structure": "a calculated one, made by putting other elements into a structure from the Materials Project or the Crystallography Open Database and relaxing it with the learned potential PET-OMat"}, "values": {"band_gap_eV": 2.97, "gap_type": "indirect", "valence_top_at": "Γ", "conduction_bottom_at": "M", "least_direct_gap_eV": 3.65, "least_direct_gap_at": "M", "band_gap_with_spin_orbit_eV": 2.69, "least_direct_gap_with_spin_orbit_eV": 3.56}, "ground_state": {"method": "r²SCAN+rVV10", "program": "dft", "energy_above_hull_meV_per_atom": 34, "band_gap_eV": 2.6, "band_gap_with_spin_orbit_eV": 2.35, "magnetic_order": "none"}, "run_times": {"this_property": ["HSE06 single point with band energies, 2 runs (9 atoms, bands at 1 k-point): 12 s (72 k-points) and 20 s (25 k-points) on 16 vCPUs.", "HSE06+SOC single point with band energies (9 atoms, 25 k-points, bands at 1 k-point): 46 s on 16 vCPUs (AMD EPYC).", "Together these used 21 vCPU-minutes."]}}